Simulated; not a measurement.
{"formula": "NiAl2O4", "space_group": "Imma", "property": "core-level binding energy in X-ray photoemission", "of": {"line": "O 1s"}, "method": {"name": "HSE06 without the valence electrons' spin–orbit coupling, with a core electron taken out of one atom in a supercell of 112 atoms, and the valence electrons relaxed (ΔSCF)", "program": "dft", "known_error": "In our tests without moments, this calculation in HSE06 missed 25 measured lines of B to Ti by 0.45 eV on average, mostly on the low side."}, "notes": ["The spins were started in the crystal's antiferromagnetic order, but without its U.", "Counted from the valence band's top, an energy tells as much of that top as of the atom's charge, and a spectrum that is counted from the Fermi level would lie higher.", "The sites of O are numbered as the structure lists them, and a value without a site is the mean over its atoms.", "The energies are the calculation's own, with no measured line to set their scale. In the supercell, the DFT code's search for a lower state of the electrons was off. Satellites, vibrations and surfaces are left out.", "The remaining notes are on the crystal's structure and ground state.", "In our tests on oxides of divalent Mn or Ni, the gap in r²SCAN with a U was mostly too narrow, by up to 1.8 eV.", "r²SCAN+U can choose the wrong magnetic order, or give one to a crystal that really has none."], "caution": "The crystal's structure or ground state is in some doubt; see the notes after the results.", "structure": {"cell": {"a": 5.693, "b": 5.859, "c": 7.938}, "sites": [["Ni", "4e", 0, 0.25, 0.634], ["Al", "4a", 0, 0, 0], ["Al", "4c", 0.25, 0.25, 0.25], ["O", "8h", 0, 0.0357, 0.2382], ["O", "8i", 0.2213, 0.25, 0.0096]], "relaxed_in": "r²SCAN+U (U = 2.4 eV on Ni)", "starting_structure": "a calculated one from the Materials Project"}, "values": {"binding_energy_from_the_valence_band_top_eV": 528.24, "binding_energy_from_the_valence_band_top_by_site_eV": {"O1": 528.26, "O2": 528.21}, "counted_from": "the valence band's top"}, "ground_state": {"method": "r²SCAN+U", "program": "dft", "energy_above_hull_meV_per_atom": 61, "magnetic_order": "antiferromagnetic"}, "notes_on_the_results": {"notes": ["The same calculation in plain r²SCAN gives a mean of 530.29 eV. Part of that difference is the core's own, and alike in all of the element's crystals.", "The hole leaves the supercell charged. The DFT code adds 0.56 eV for its periodic images, with the electrons' permittivity of 3.6 to 3.7 that it gives in PBEsol+U.", "The remaining notes are on the crystal's structure and ground state.", "The crystal's relaxation began in space group Fd-3m with 14 atoms in the primitive cell, and didn't keep that symmetry.", "The crystal lies 61 meV per atom above another structure of this formula, one from OQMD in space group P4_122."]}, "run_times": {"this_property": ["HSE06 single point (28 atoms, 16 k-points, spin-polarised): 2.6 min on 16 vCPUs (AMD EPYC).", "PBEsol+U DFPT permittivity and Born charges with their ground state (28 atoms, 72 k-points, spin-polarised): 5.0 min on 16 vCPUs (AMD EPYC).", "pydefect, image-charge correction: 1 s on 4 vCPUs (Intel Xeon).", "HSE06 ΔSCF core-level binding energy from a ground state and a core-hole run, 2 runs (112 atoms, 4 k-points, spin-polarised): 66 to 93 min each on 32 vCPUs (AMD EPYC).", "r²SCAN+U single point (28 atoms, 16 k-points, spin-polarised): 19 s on 4 vCPUs (AMD EPYC).", "r²SCAN single point (28 atoms, 16 k-points, spin-polarised): 44 s on 4 vCPUs (AMD EPYC).", "r²SCAN ΔSCF core-level binding energy from a ground state and a core-hole run, 2 runs (112 atoms, 4 k-points, spin-polarised): 4.4 to 4.8 min each on 16 vCPUs (AMD EPYC).", "Together these used 89 vCPU-hours."]}}